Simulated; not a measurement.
{"formula": "ZnAl2Te4", "space_group": "P-42m", "property": "band gap under pressure", "method": {"name": "r²SCAN+rVV10, from cells of slightly less and more volume with the shape and atoms relaxed, at 0 K", "program": "dft", "known_error": "In our tests of r²SCAN on nine mostly stiff crystals without moments, the gap's dE/d ln V was on average 1.0 eV from the measured one and its dE/dP 7 meV per GPa, though a soft crystal's error per GPa can be many times that."}, "notes": ["The slopes leave out spin–orbit coupling, which can change them.", "The remaining notes are on the crystal's structure and ground state.", "The gap in r²SCAN+rVV10 is typically 20 to 30% too narrow, by our tests.", "With spin–orbit coupling a gap in r²SCAN+rVV10 is usually too narrow, so it needn't be nearer the real one than the gap without."], "caution": "The crystal's structure or ground state is in some doubt; see the notes after the results.", "structure": {"cell": {"a": 5.91, "c": 6.054}, "sites": [["Zn", "1a", 0, 0, 0], ["Al", "2f", 0.5, 0, 0.5], ["Te", "4n", 0.2668, 0.2668, 0.235]], "relaxed_in": "r²SCAN+rVV10", "starting_structure": "a calculated one from the Alexandria database"}, "values": {"gap_slope_with_pressure_meV_per_GPa": -48.3, "gap_slope_with_log_volume_eV": 1.98, "least_direct_gap_slope_with_log_volume_eV": 1.88, "hydrostatic_bulk_modulus_GPa": 41.0}, "ground_state": {"method": "r²SCAN+rVV10", "program": "dft", "energy_above_hull_meV_per_atom": 6, "band_gap_eV": 1.91, "band_gap_with_spin_orbit_eV": 1.68, "magnetic_order": "none"}, "notes_on_the_results": {"notes": ["With 2% less and more volume (steps of 0.02 in ln V), and the shape and atoms relaxed, the pressure changes by +0.85 and −0.78 GPa, which is a bulk modulus of 41.0 GPa. Each 1% of volume changes a by 0.32% and c by 0.37%.", "The r²SCAN+rVV10 gap changes by −40 meV when squeezed and by +39 meV when stretched, so dE/d ln V is 1.98 eV and dE/dP is −48.3 meV per GPa.", "The least direct gap changes by −38 meV when squeezed and by +37 meV when stretched, so its dE/d ln V is 1.88 eV and its dE/dP is −45.9 meV per GPa.", "The remaining notes are on the crystal's structure and ground state.", "The crystal lies 6 meV per atom above another structure of this formula, a measured one (COD 1537369) in space group I-4."]}, "run_times": {"this_property": ["r²SCAN+rVV10 relaxation in a fixed cell, 5 runs (7 atoms, 192 k-points): from 7 s (1 step) to 12 s (3 steps) on 16 vCPUs (AMD EPYC), summing to 45 s.", "r²SCAN+rVV10 single point with band energies, 3 runs (7 atoms, 48 k-points, bands at 53 k-points): 14 s each on 4 vCPUs (AMD EPYC), summing to 42 s.", "Together these used 15 vCPU-minutes."]}}